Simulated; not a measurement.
{"formula": "Ba2CoMnAl2F14", "space_group": "C2/c", "property": "refractive index and optical absorption", "method": {"name": "r²SCAN+U by independent particles, moved to HSE06's gap, without excitons, local fields, phonons or spin–orbit coupling", "program": "dft", "known_error": "We have no test on magnets, and in our tests on 54 other crystals with direct gaps over 1.2 eV, it missed the refractive index measured below the gap by 3% on average."}, "notes": ["In a magnet one shift for all transitions is crude, and those within an ion's own shell, which colour many such crystals, are missing.", "The onsets share the error of HSE06's gap. In our tests on 44 magnetic insulators of 3d metals, HSE06 missed the measured gap, mostly an edge of absorption, by 0.7 eV on average, and was usually too wide.", "Coordinates of k are in the reciprocal axes of the conventional cell.", "The remaining notes are on the crystal's structure and ground state.", "In our tests on five chlorides and bromides, the gap in r²SCAN with a U was up to 1.5 eV too narrow. We have tested no fluoride, whose gap may be several eV too narrow.", "r²SCAN+U can choose the wrong magnetic order, or give one to a crystal that really has none."], "caution": "Some of these results are doubtful; see the notes after them.", "values": {"refractive_index_at_long_wavelengths": 1.5, "electronic_permittivity": 2.25, "refractive_index_at_589_nm": 1.51, "birefringence_at_long_wavelengths": 0.006, "birefringence_at_589_nm": 0.007, "abbe_number": 98, "onset_of_direct_absorption_at_1_per_μm_eV": 5.53, "onset_above_band_gap_eV": 0.32, "onset_of_direct_absorption_at_10_per_μm_eV": 9.15, "direct_absorption_at_589_nm_per_μm": 0, "efficiency_of_an_ideal_solar_cell_0.5_μm_thick_by_direct_absorption_percent": 0.0}, "structure": {"cell": {"a": 13.656, "b": 5.175, "c": 14.365, "beta": 91.39}, "sites": [["Ba", "8f", 0.1904, 0.4613, 0.1198], ["Co", "4a", 0, 0, 0], ["Mn", "4e", 0, 0.9497, 0.25], ["Al", "8f", 0.1173, 0.5046, 0.3754], ["F", "8f", 0.0043, 0.4073, 0.6581], ["F", "8f", 0.0616, 0.0657, 0.126], ["F", "8f", 0.0799, 0.3222, 0.4756], ["F", "8f", 0.1199, 0.2281, 0.3003], ["F", "8f", 0.1222, 0.207, 0.952], ["F", "8f", 0.1607, 0.2895, 0.7818], ["F", "8f", 0.2418, 0.4507, 0.4139]], "relaxed_in": "r²SCAN+U (U = 2.3 eV on Co and 1.7 eV on Mn)", "starting_structure": "a calculated one from the Materials Project"}, "ground_state": {"method": "r²SCAN+U", "program": "dft", "energy_above_hull_meV_per_atom": 0, "magnetic_order": "ferrimagnetic", "kind_of_order_is_decided_in_this_method": false}, "notes_on_the_results": {"notes": ["Every transition is moved up by 1.20 eV, which makes the least direct gap 5.23 eV, as in HSE06. That is also its band gap, to within 0.02 eV.", "The transition across r²SCAN+U's least direct gap, at the zone-boundary point k = (0.5, 0.5, 0), is forbidden or nearly so: its Kane energy 2|p|²/m is under 0.01 eV. No transition at that point up to 3.0 eV higher has a mean Kane energy of 1 eV.", "Direct absorption that is under 1 per μm, but can still matter in a thick piece, begins at the least direct gap of 5.23 eV.", "Some polarisation reaches 1 per μm at 5.51 eV, but from 5.70 to 6.44 eV none does, and only at 7.99 eV do they all. The first polarisation lies nearly perpendicular to the ab plane and the last along b, 90° apart. In between, the strongest absorption falls back to 0.00 per μm, at 6.16 eV.", "A weaker band lies below the main absorption, and the onset at 1 per μm may be either's.", "The remaining notes are on the crystal's structure and ground state.", "The magnetic order is undecided, since the lowest states are too close to rank with confidence."]}, "run_times": {"this_property": ["HSE06 single point with band energies (40 atoms, 12 k-points, bands at 4 k-points, spin-polarised): 2.1 min on 16 vCPUs (AMD EPYC).", "r²SCAN+U single point with independent-particle optics (40 atoms, 96 k-points, 310 bands, k·p interpolation between the k-points, spin-polarised): 2.9 min on 16 vCPUs (AMD EPYC).", "r²SCAN+U single point with independent-particle optics (40 atoms, 96 k-points, 1 k-point for the optics, 106 empty bands, spin-polarised): 3.6 min on 16 vCPUs (AMD EPYC).", "Together these used 2.3 vCPU-hours."]}}